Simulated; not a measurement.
{"film": "amorphous In–Zn oxide (In:Zn = 2:1)", "defect": "an oxygen vacancy", "method": "Plane-wave PAW DFT in VASP 6.6.1, with the potentials In_d, Ga_d_GW, Zn, O and H, at 450 eV, in a periodic amorphous cell of about 72 metal atoms, made self-consistent at the one k-point (¼, ¼, ¼). Each run begins with a rough one in PBEsol, which in a charged cell gives a BRMIX warning, as it starts from neutral atoms. Every run is a single point at a structure that r²SCAN relaxed in our DFT code, in a cell that a learned potential had quenched. A defect's structure is a minimum from a search about one site. It needn't be the lowest there, nor its charge the stable one. The cell has one defect for about 100 O, and a uniform background cancels any charge. Its O are matched to the perfect film's by the least movement, which also names any vacant site, and a distance from the defect is from the nearest of that site and its H. The O K edge is the absorption of X-rays by one O's 1s electron, in the dipole approximation, as the mean of three polarisations. The cell is made self-consistent, without spin, with a whole 1s electron or half of one taken from that O and from the cell, in the meta-GGA r²SCAN or LAK. With that density held, the empty levels are found at four special k-points. A line's energy is its level, plus the cost in total energy of the whole hole in the same functional, plus one constant for each method, which puts crystalline ZnO's highest peak at 537.6 eV, the median of seven published spectra, which span 1.1 eV. Lines are Gaussians, 1 eV wide at half height, and there are no vibrations or excitations of a second electron. Everything is for 528 to 548 eV. The edge is where the cross-section first reaches 0.25 Mb, the mean energy is weighted by it, and a peak is a maximum that stands out by 3% of the highest. An initial-state shift is the depth of r²SCAN's 1s level with no hole, less the mean in the perfect cell. For that, the levels of the half of the atoms that lie furthest from the defect are aligned with the perfect cell's. The O is the hydroxyl's, or at a vacancy the one within 4 Å whose level the vacancy changes most, up or down. It's compared with the O at the same site of the perfect film. A film's spectrum would be the mean over all its O. The initial-state shifts aren't corrected for the charged defect's periodic images or background. In, Ga and Zn count as bonded to O within 2.65, 2.35 and 2.5 Å, and to H within 2.45, 2.2 and 2.25, and H to O within 1.3.", "film's_making": "The film is modelled by 8 cubic, periodic and stoichiometric cells of 168 atoms, with no surface and no hydrogen of their own. A learned potential cooled each from a melt, at 30 K/ps from 1,900 to 700 K, at no pressure. Most compositions were cooled more slowly, but those like this one then tend to crystallise. r²SCAN relaxed the cells to zero pressure, though a cube keeps a shear stress of about 1 GPa, and aged them: it put a vacancy (neutral, and +2) or a proton at each O, or a hydride beside each metal atom, relaxed, undid that and relaxed again, and kept any form that was over 0.04 eV lower with no O–O or metal–metal bond. A wider search can still find lower ones. A sputtered or ALD film isn't made so, and its structure may differ.", "known_errors": "At three sites in r²SCAN with a whole hole, a 3×3×3 mesh in place of the four k-points changed the cross-section by 1% on average, and moved the edge and peaks by at most 0.1 eV, though a faint peak can come or go. No larger cell was tried, and no second code has repeated a spectrum.", "lab_check": "Six measured peaks of crystalline β-Ga₂O₃, In₂O₃ and Mg(OH)₂ were compared with our nearest ones. On the scale that we had fixed beforehand, from the highest peaks of ZnO and MgO, r²SCAN's with a whole hole were 1.0 eV off on average, or 30% of the peaks' spacing, which misses our bar of 15%. That matched different peaks of MgO, so after seeing the spectra we set the scale here on ZnO alone. On it the miss is 0.5 eV (15%) with a whole hole in either functional, which is no fresh test. Half a hole does as well on the oxides, but gives no separate first peak in the hydroxide. The heights weren't checked, and we found no measured spectrum of a film like these or of a defect.", "series": "O K edges: oxygen vacancies in amorphous In–Zn oxide (In:Zn = 2:1)", "cell": {"name": "cell 5, site 96", "atoms_with_no_defect": "In48 Zn24 O96", "side_Å": 12.98, "film's_density_g/cm³": 6.48}, "charge": "+2", "metals_about_the_vacant_site_in_the_perfect_film": "In4", "atoms_within_4_Å_of_the_defect_or_described_below,_by_their_numbers_in_this_cell,_xyz_in_Å": "the vacant site: 0.00 0.00 0.00; In 24: 0.13 0.83 2.19; O 113: -1.78 0.60 1.50; In 20: -2.25 -0.84 -0.10; In 32: -0.40 1.71 -1.74; O 99: 2.09 0.74 1.39; O 110: 0.91 -1.32 2.25; O 166: -2.31 1.13 -1.01; In 43: 2.33 -1.39 0.63; O 77: -1.26 -2.41 0.90; O 98: 0.59 0.21 -2.86; O 82: 0.80 2.82 -0.58; O 129: 1.26 -2.60 -0.90; O 115: -1.69 -1.85 -1.98; Zn 56: -0.57 -3.18 -0.95; O 105: 3.25 -0.65 -1.18; In 10: 2.03 -1.55 -2.64; O 160: 0.59 2.88 2.56; Zn 57: -0.80 -1.18 -3.71", "O": "atom 160", "is": "the most changed O within 4 Å", "neighbours_(and_how_many_O_each_metal_has)": "Zn at 1.95 Å (4 O), Zn at 1.99 Å (4 O), In at 2.14 Å (5 O), In at 2.52 Å (6 O)", "from_the_defect_Å": 3.9, "in_the_perfect_film": "Zn at 1.91 Å (4 O), Zn at 1.93 Å (4 O), In at 2.10 Å (6 O)", "moved_from_there_Å": 0.93, "initial-state_shift_in_r²SCAN_eV": 0.21, "of_which_the_change_from_the_perfect_film_eV": 0.57, "absorption_in_the_perfect_film": {"cross-section_in_Mb_at_every_0.5_eV_from_528_eV": {"r²SCAN, whole hole": "0.00 0.00 0.00 0.00 0.02 0.05 0.14 0.30 0.48 0.64 0.69 0.72 0.76 0.80 0.87 0.82 0.73 0.75 0.75 0.67 0.61 0.58 0.56 0.52 0.51 0.56 0.55 0.46 0.39 0.37 0.40 0.43 0.43 0.37 0.32 0.31 0.31 0.32 0.35 0.35 0.35", "r²SCAN, half a hole": "0.00 0.00 0.01 0.02 0.05 0.13 0.24 0.37 0.50 0.57 0.63 0.71 0.67 0.75 0.97 0.97 0.91 0.94 0.88 0.80 0.76 0.76 0.71 0.64 0.68 0.73 0.65 0.54 0.48 0.49 0.52 0.54 0.49 0.41 0.38 0.36 0.37 0.39 0.39 0.38 0.39", "LAK, whole hole": "0.00 0.00 0.00 0.00 0.02 0.06 0.18 0.36 0.54 0.65 0.65 0.66 0.71 0.79 0.86 0.80 0.72 0.74 0.73 0.66 0.59 0.56 0.53 0.50 0.49 0.54 0.52 0.43 0.37 0.35 0.38 0.42 0.43 0.37 0.32 0.31 0.30 0.33 0.35 0.35 0.34"}, "peaks_in_eV_(and_Mb)": {"r²SCAN, whole hole": "535.1 (0.87), 536.7 (0.76), 540.7 (0.57), 543.7 (0.44)", "r²SCAN, half a hole": "533.5 (0.71), 535.2 (1.00), 540.4 (0.73), 543.4 (0.54)", "LAK, whole hole": "535.0 (0.86), 536.7 (0.74), 540.6 (0.55), 543.8 (0.43)"}, "edge_eV": {"r²SCAN, whole hole": 531.35, "r²SCAN, half a hole": 531.04, "LAK, whole hole": 531.2}, "mean_energy_eV": {"r²SCAN, whole hole": 538.41, "r²SCAN, half a hole": 538.56, "LAK, whole hole": 538.35}}, "absorption_with_the_defect": {"cross-section_in_Mb_at_every_0.5_eV_from_528_eV": {"r²SCAN, whole hole": "0.00 0.00 0.00 0.00 0.01 0.04 0.11 0.28 0.53 0.82 1.00 0.93 0.79 0.72 0.68 0.68 0.67 0.69 0.69 0.68 0.72 0.70 0.56 0.45 0.42 0.41 0.40 0.39 0.39 0.40 0.42 0.42 0.41 0.40 0.39 0.38 0.39 0.39 0.38 0.38 0.39", "r²SCAN, half a hole": "0.00 0.00 0.00 0.01 0.04 0.10 0.20 0.35 0.56 0.82 1.02 1.03 0.88 0.71 0.74 0.81 0.82 0.82 0.81 0.90 0.96 0.84 0.67 0.59 0.54 0.50 0.49 0.47 0.46 0.48 0.50 0.50 0.49 0.48 0.44 0.44 0.45 0.42 0.41 0.42 0.45", "LAK, whole hole": "0.00 0.00 0.00 0.00 0.01 0.05 0.15 0.34 0.61 0.85 0.97 0.86 0.72 0.67 0.66 0.67 0.65 0.68 0.66 0.64 0.67 0.65 0.53 0.43 0.40 0.40 0.39 0.38 0.38 0.39 0.41 0.42 0.40 0.38 0.38 0.37 0.37 0.38 0.37 0.37 0.39"}, "peaks_in_eV_(and_Mb)": {"r²SCAN, whole hole": "533.1 (1.00), 538.2 (0.73), 543.5 (0.42)", "r²SCAN, half a hole": "533.2 (1.05), 537.9 (0.97), 543.1 (0.51)", "LAK, whole hole": "533.0 (0.97), 536.6 (0.68), 538.1 (0.68), 543.4 (0.42)"}, "edge_eV": {"r²SCAN, whole hole": 531.43, "r²SCAN, half a hole": 531.18, "LAK, whole hole": 531.3}, "mean_energy_eV": {"r²SCAN, whole hole": 538.4, "r²SCAN, half a hole": 538.45, "LAK, whole hole": 538.34}}, "change_from_the_perfect_film_eV": {"edge": {"r²SCAN, whole hole": 0.08, "r²SCAN, half a hole": 0.14, "LAK, whole hole": 0.09}, "mean energy": {"r²SCAN, whole hole": 0.0, "r²SCAN, half a hole": -0.11, "LAK, whole hole": -0.02}}, "run_times": ["r²SCAN ground state, with core levels and field gradients, in VASP, 2 runs (167 to 168 atoms): 785 to 800 s each on 16 vCPUs (AMD EPYC, Intel Xeon).", "r²SCAN single point with a core hole, and its absorption at that density, in VASP, 2 runs (167 to 168 atoms): 2,019 to 2,921 s each on 16 vCPUs (AMD EPYC).", "r²SCAN single point with half a core hole, and its absorption at that density, in VASP, 2 runs (167 to 168 atoms): 1,786 to 2,630 s each on 16 vCPUs (AMD EPYC, Intel Xeon).", "LAK single point with a core hole, and its absorption at that density, in VASP, 2 runs (167 to 168 atoms): 2,247 to 2,309 s each on 16 vCPUs (AMD EPYC).", "LAK ground state, with core levels and field gradients, in VASP, 2 runs (167 to 168 atoms): 674 to 821 s each on 16 vCPUs (AMD EPYC, Intel Xeon)."]}